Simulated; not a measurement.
{"formula": "Sc2V2O7", "space_group": "Fd-3m", "property": "lattice thermal conductivity", "of": {"temperature_K": 300}, "method": {"name": "harmonic phonons by finite displacements in r²SCAN+U", "program": "Our DFT code for the forces and phonopy 4.13 for the interpolation, with our own scripts for the force constants and sums", "known_error": "In our tests of r²SCAN, 11 of 136 crystals with a measured structure had an imaginary mode, and in 7 crystals whose lowest mode was at 20i to 73i cm⁻¹, VASP's lay within 9 cm⁻¹ of it."}, "notes": ["The remaining notes are on the crystal's structure and ground state.", "r²SCAN+U can choose the wrong magnetic order, or give one to a crystal that really has none.", "A U can give moments to a compound with one d electron that really has none, as it does the metal SrVO₃, and VO₂, whose ions really pair."], "caution": "Some of these results are doubtful; see the notes after them.", "structure": {"origin_choice": 2, "cell": {"a": 9.694}, "sites": [["Sc", "16c", 0, 0, 0], ["V", "16d", 0.5, 0.5, 0.5], ["O", "8a", 0.125, 0.125, 0.125], ["O", "48f", 0.4128, 0.125, 0.125]], "relaxed_in": "r²SCAN+U (U = 1 eV on V)", "starting_structure": "a calculated one from the Alexandria database"}, "values": {"conductivity_W_per_m_K": null}, "ground_state": {"method": "r²SCAN+U", "program": "our DFT code", "energy_above_hull_meV_per_atom": 56, "magnetic_order": "ferromagnetic"}, "notes_on_the_results": {"notes": ["No conductivity was calculated, since the Boltzmann equation needs every phonon to be real.", "There are imaginary modes at 3 of the 3 wavevectors that were calculated. The lowest calculated mode is 77i cm⁻¹ at Γ. It has 96% of its kinetic energy on Sc. Sc moves furthest. So the crystal would distort at 0 K, unless zero-point motion prevents it. Heat can make such a structure stable, which harmonic phonons can't show.", "The remaining notes are on the crystal's structure and ground state.", "Another structure of this formula, one from the Materials Project in space group C2/m, lies 38 meV per atom below the crystal.", "The gap depends on the magnetic order: on the k-points of the final runs in r²SCAN+U, an order with opposed spins at +5.1 meV per V has a gap about 0.4 eV wider than the given order's."]}, "run_times": {"this_property": ["Our DFT code, r²SCAN+U single point (22 atoms, 6×6×6 k-mesh, spin-polarised): 25 s on 4 vCPUs (AMD EPYC).", "Our DFT code, r²SCAN+U single point, 19 runs (spin-polarised): from 73 s (22 atoms, 6×6×6 k-mesh) to 7.1 min (44 atoms, 108 k-points) on 16 vCPUs (AMD EPYC), summing to 67 min.", "Our DFT code, PBEsol+U single point, 5 runs (22 atoms, spin-polarised): from 8 s (3×3×3 k-mesh, light settings) to 16 s (6×6×6 k-mesh) on 4 vCPUs (AMD EPYC), summing to 54 s.", "Our DFT code, PBEsol+U search for the lowest filling of the orbitals, 2 runs (22 atoms, 16 k-points, spin-polarised, light settings): 5 to 40 s each on 4 vCPUs (AMD EPYC).", "Our DFT code, PBEsol+U relaxation (22 atoms, 5×5×5 k-mesh, spin-polarised, 5 steps): 10 s on 16 vCPUs (AMD EPYC).", "Our DFT code, PBEsol+U single point with band energies (22 atoms, 6×6×6 k-mesh, bands at 29 k-points, spin-polarised): 10 s on 16 vCPUs (AMD EPYC).", "Our DFT code, PBEsol+U single point with band energies (22 atoms, 6×6×6 k-mesh, bands at 5 k-points, spin-polarised): 16 s on 4 vCPUs (AMD EPYC).", "Our DFT code, PBEsol+U DFPT permittivity and Born charges with their ground state (22 atoms, 5×5×5 k-mesh, 6×6×6 k-mesh for the field's response in a reduced basis, spin-polarised): 2.0 min on 16 vCPUs (AMD EPYC).", "phonopy, phonon spectrum and thermal properties from given force constants (22 atoms): 6 s on 4 vCPUs (AMD EPYC).", "phonopy, phonon density of states from given force constants (22 atoms): 4 s on 4 vCPUs (AMD EPYC).", "Together these used 19 vCPU-hours."]}}